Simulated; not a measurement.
{"material": "amorphous SiO₂/largely crystalline HfO₂ with an oxide layer of 50% B and 50% Sc, at 10.9×10¹⁴ cations/cm²", "family": "thinner and thicker dipole layers between amorphous silica and largely crystalline hafnia", "design": {"dopant": "Sc", "codopant": "B", "share": 50, "cations": 12}, "added_cations_1e14_per_cm2": {"B": 5.44, "Sc": 5.44}, "method": "Learned potentials made this structure. NEP89 quenched the two films, and PET-MAD relaxed them, and then, with every mass set to 25 u, melted the middle of the stack at 5000 K, held it at 3200 K for 4.5 ps, cooled it to 1400 K in 9 ps and then to 100 K, and relaxed it. r²SCAN at 500 eV (PAW, Γ point, dipole correction) then relaxed it for up to 12 steps, towards 0.12 eV/Å. Atoms tagged 0 stayed where the potentials put them, and those tagged 2 moved as one body. The undoped stacks' and crystalline oxides' values were calculated beforehand in the DFT code, with the same PAW files. A threshold shift is the vacuum step of a blank, which is the same stack with a layer of HfO₂, less this stack's. The blank's layer has as many cations as this one. What HSE06 adds to the blank is taken from a blank with eight. No cell was tested for whether bonds still join the silica to the hafnia.", "check_against_measurements": "At this dose the method failed its check. With La, Al and Y, mean shifts from the blank were 0.37 V off, where predicting no shift gives 0.29, though the three came out in the measured order. From the stack with no layer, which wasn't the check's zero, they were 0.20 V off. The measured values were interpolated or scaled from other doses, and the other elements and quantities are unchecked at this one. No measured shift was compared for B. Measured with Sc alone, in other stacks: −0.05 V for a whole film of its oxide, with fixed charge taken out (Adachi et al., ECS Transactions 11(4), 157, 2007).", "limits": "There is no silicon channel, gate metal or fixed charge, and the layer was put at the interface by hand. The potentials have no explicit long-range electrostatics. PET-MAD's energies favour large dipoles more than r²SCAN's do, so it probably exaggerates differences between layers. The slab's free faces can set its gap. The melt's height is fixed by an assumed volume for each oxide, which the added thickness mostly repeats.", "note": "This is one small glass. Its step scatters from glass to glass by 0.6 to 1.2 V, depending on the layer, so only the mean of many is a prediction. A state's shares are as the DFT code divides it among the atoms, and another division would give other shares.", "zero_of_the_shifts": "The blank only adds HfO₂ to HfO₂, which should shift nothing, yet its vacuum step lies 0.41 ± 0.05 V from that of the stack with no layer, for an unknown cause. So the zero of these shifts is unsure by about that much, and those from the blank were mostly more negative than the measured ones. This layer's mean shift is negative from the blank and positive from the stack with no layer, so the calculation doesn't show which way it moves a threshold.", "threshold_shift_of_all_cells_V": {"mean": -0.246, "standard_error": 0.081, "cells": 127, "mean_from_the_stack_with_no_layer": 0.161}, "r2SCAN": {"vacuum_step_hafnia_less_silica_eV": -1.886, "slab_gap_eV": 4.252, "highest_filled_state_shares": {"O": 0.95, "Si": 0.0, "Hf": 0.05, "B": 0.0, "Sc": 0.0}, "lowest_empty_state_shares": {"O": 0.39, "Si": 0.0, "Hf": 0.55, "B": 0.0, "Sc": 0.06}, "threshold_shift_V": 0.635, "largest_force_left_eV_per_angstrom": 0.353, "dopants": {"B": {"effective_coordination_number": 2.99, "oxygen_bond_angstrom": 1.373, "share_of_its_oxygens_on_Si": 0.28, "share_of_its_oxygens_on_Hf": 0.56}, "Sc": {"effective_coordination_number": 4.73, "oxygen_bond_angstrom": 2.073, "share_of_its_oxygens_on_Si": 0.25, "share_of_its_oxygens_on_Hf": 0.62}}, "Si_O_Si_bridges": 42, "oxygens_on_one_Si": 12, "O_O_bonds": 0}, "structure_from_the_learned_potentials": {"cell_angstrom": [10.5, 10.5, 30.0], "elements": "O O O O Si O O Si Si Si O O Si O O O O Si Si O O O O O Si Si O Si O O O O O Si Si Si O Si Si Si Si O O O O O O Si O O O O O O O O O O Si Si Si O O Si O O Si O O O Si O O O Hf O O Hf O O O Hf O O Hf O Hf Hf O O O O Hf Hf Hf O O O Hf Hf O O O O O O O Hf Hf Hf Hf O O Hf Hf O O O O Hf O O Hf Hf O Hf O Hf O O O Hf O O O O O O Hf O O O O O O B O Sc O O O O Sc B B O O B O O Sc Sc O B O O Sc O O O O O Sc B", "tags": "010010111110011101101110100110101000000001110010011010100001000001101110212112121222212221121112211222222211111112221111121121121212121222221211111111111111111111111111111111", "positions_angstrom": [[6.782, 2.084, 7.563], [8.084, 8.422, 13.221], [2.41, 1.189, 8.36], [6.141, 0.869, 5.323], [1.679, 5.28, 12.181], [6.708, 7.78, 6.592], [3.67, 7.387, 14.63], [10.298, 1.942, 11.059], [10.241, 4.877, 9.833], [3.319, 7.786, 13.104], [2.847, 5.283, 16.9], [4.824, 8.987, 5.444], [7.979, 6.825, 7.01], [5.068, 2.7, 12.066], [4.552, 6.137, 9.992], [1.029, 5.36, 10.7], [10.348, 5.186, 8.245], [2.353, 0.529, 9.832], [8.31, 7.171, 9.933], [9.706, 1.882, 7.966], [1.245, 1.269, 10.744], [9.148, 8.276, 10.768], [8.894, 5.689, 10.252], [5.014, 4.557, 7.76], [4.767, 2.113, 10.563], [10.426, 5.354, 6.63], [1.465, 5.712, 6.178], [5.793, 10.238, 15.989], [2.092, 9.454, 9.451], [2.702, 5.34, 8.456], [10.081, 3.338, 10.263], [10.083, 3.88, 6.073], [6.477, 3.177, 16.323], [9.359, 0.531, 8.8], [7.016, 2.098, 5.95], [4.957, 0.007, 6.052], [5.346, 5.989, 5.502], [6.513, 0.741, 8.42], [1.21, 9.049, 8.084], [5.143, 7.518, 6.111], [9.977, 2.309, 6.419], [6.8, 7.149, 10.59], [0.12, 9.283, 12.67], [3.77, 2.748, 16.802], [9.336, 6.486, 6.134], [7.905, 10.429, 8.439], [3.717, 0.878, 10.613], [2.366, 6.455, 7.329], [0.948, 1.643, 6.084], [4.665, 7.789, 12.14], [6.046, 1.384, 9.853], [7.331, 5.355, 7.199], [0.55, 4.804, 13.308], [8.602, 1.874, 5.61], [4.162, 3.445, 9.818], [1.222, 7.476, 7.874], [6.362, 3.542, 5.55], [3.753, 7.246, 6.975], [2.174, 0.802, 6.764], [5.416, 6.628, 11.26], [5.979, 4.816, 6.48], [10.334, 9.829, 8.359], [5.356, 10.391, 7.649], [4.13, 4.898, 9.077], [1.809, 9.721, 6.736], [4.498, 4.073, 14.35], [4.497, 4.088, 12.733], [3.577, 0.885, 5.944], [9.274, 0.893, 10.362], [5.493, 5.328, 12.26], [9.426, 8.236, 12.369], [8.545, 7.534, 8.33], [7.721, 5.611, 22.85], [9.52, 4.673, 17.212], [2.469, 6.73, 23.147], [0.901, 5.097, 18.993], [2.797, 4.083, 20.184], [9.471, 1.478, 23.148], [3.016, 7.652, 18.27], [7.719, 8.137, 22.658], [0.974, 2.409, 15.754], [4.219, 4.146, 24.247], [4.211, 2.89, 22.664], [5.97, 8.102, 24.61], [2.469, 1.481, 23.148], [8.824, 7.477, 16.031], [5.971, 6.728, 23.142], [4.218, 9.395, 24.245], [2.472, 5.296, 24.677], [8.109, 9.834, 19.46], [10.273, 7.364, 17.872], [0.716, 8.136, 22.661], [7.789, 3.174, 20.535], [2.818, 5.758, 19.019], [4.723, 4.484, 16.252], [5.972, 5.294, 24.67], [0.717, 2.887, 22.666], [3.779, 9.831, 19.73], [4.354, 8.195, 20.661], [5.97, 1.479, 23.147], [9.47, 2.851, 24.618], [2.467, 8.103, 24.616], [5.969, 0.043, 24.673], [2.47, 0.045, 24.674], [4.219, 0.364, 22.854], [7.719, 2.887, 22.662], [4.673, 1.857, 18.831], [7.634, 8.128, 20.543], [9.318, 5.923, 19.08], [0.768, 3.227, 20.491], [4.125, 2.698, 20.641], [5.96, 6.946, 20.942], [5.976, 1.687, 21.068], [0.719, 9.392, 24.245], [7.72, 9.391, 24.243], [9.47, 0.041, 24.675], [4.98, 5.148, 18.439], [7.772, 7.331, 18.703], [9.257, 6.921, 20.87], [2.211, 9.583, 18.513], [6.037, 9.448, 20.793], [7.72, 0.362, 22.856], [6.224, 0.42, 19.461], [8.067, 4.56, 15.899], [9.469, 8.1, 24.613], [9.616, 0.742, 18.948], [2.372, 1.778, 21.034], [7.721, 4.145, 24.243], [9.476, 4.292, 20.468], [9.469, 5.294, 24.672], [6.755, 0.922, 15.392], [0.72, 4.143, 24.25], [5.76, 4.115, 20.455], [5.969, 2.854, 24.615], [0.623, 6.857, 15.679], [0.72, 0.36, 22.855], [0.722, 5.609, 22.856], [2.468, 2.854, 24.62], [9.472, 6.728, 23.143], [4.211, 8.139, 22.66], [2.864, 6.825, 20.796], [4.219, 5.613, 22.855], [9.543, 1.795, 20.94], [9.996, 6.762, 12.721], [9.226, 0.021, 17.148], [9.963, 5.638, 13.467], [6.425, 5.71, 15.785], [0.876, 3.792, 17.173], [10.048, 2.096, 12.625], [4.31, 0.004, 15.521], [7.389, 4.756, 19.005], [2.944, 4.26, 12.249], [2.452, 7.381, 16.184], [1.252, 9.706, 13.297], [10.126, 7.219, 16.51], [0.564, 10.0, 19.409], [8.851, 5.343, 14.244], [7.158, 2.158, 15.673], [2.727, 0.95, 17.788], [2.517, 9.214, 13.081], [7.344, 7.368, 14.664], [2.458, 0.64, 15.72], [6.562, 8.842, 15.669], [6.023, 4.783, 19.274], [1.954, 9.352, 16.515], [8.411, 2.597, 15.248], [10.164, 1.664, 14.478], [2.276, 6.732, 12.486], [1.121, 0.236, 14.196], [6.073, 10.17, 17.611], [7.686, 1.857, 19.049], [0.413, 2.435, 18.669], [8.069, 8.935, 17.389], [3.752, 1.85, 17.802]]}, "structure_after_r2SCAN": {"cell_angstrom": [10.5, 10.5, 30.0], "elements": "O O O O Si O O Si Si Si O O Si O O O O Si Si O O O O O Si Si O Si O O O O O Si Si Si O Si Si Si Si O O O O O O Si O O O O O O O O O O Si Si Si O O Si O O Si O O O Si O O O Hf O O Hf O O O Hf O O Hf O Hf Hf O O O O Hf Hf Hf O O O Hf Hf O O O O O O O Hf Hf Hf Hf O O Hf Hf O O O O Hf O O Hf Hf O Hf O Hf O O O Hf O O O O O O Hf O O O O O O B O Sc O O O O Sc B B O O B O O Sc Sc O B O O Sc O O O O O Sc B", "tags": "010010111110011101101110100110101000000001110010011010100001000001101110212112121222212221121112211222222211111112221111121121121212121222221211111111111111111111111111111111", "positions_angstrom": [[6.782, 2.084, 7.563], [8.501, 8.769, 12.98], [2.41, 1.189, 8.36], [6.141, 0.869, 5.323], [1.866, 5.395, 12.132], [6.708, 7.78, 6.592], [4.17, 7.419, 14.45], [10.328, 1.944, 11.094], [10.335, 4.885, 9.848], [3.636, 7.852, 12.973], [3.322, 5.941, 16.636], [4.824, 8.987, 5.444], [7.979, 6.825, 7.01], [5.135, 2.696, 12.047], [4.666, 6.183, 9.871], [1.154, 5.373, 10.683], [10.348, 5.186, 8.245], [2.36, 0.528, 9.828], [8.478, 7.208, 9.916], [9.706, 1.882, 7.966], [1.272, 1.278, 10.746], [9.424, 8.346, 10.572], [9.032, 5.737, 10.309], [5.014, 4.557, 7.76], [4.784, 2.111, 10.554], [10.426, 5.354, 6.63], [1.465, 5.712, 6.178], [6.392, 10.755, 15.546], [2.102, 9.452, 9.448], [2.702, 5.34, 8.456], [10.153, 3.358, 10.308], [10.083, 3.88, 6.073], [6.796, 3.633, 16.027], [9.359, 0.531, 8.8], [7.016, 2.098, 5.95], [4.957, 0.007, 6.052], [5.346, 5.989, 5.502], [6.513, 0.741, 8.42], [1.21, 9.049, 8.084], [5.143, 7.518, 6.111], [9.977, 2.309, 6.419], [6.98, 7.215, 10.549], [0.565, 9.432, 12.385], [3.994, 3.635, 16.863], [9.336, 6.486, 6.134], [7.905, 10.429, 8.439], [3.724, 0.888, 10.616], [2.366, 6.455, 7.329], [0.948, 1.643, 6.084], [4.901, 7.89, 11.942], [6.053, 1.383, 9.847], [7.331, 5.355, 7.199], [0.801, 5.047, 13.368], [8.602, 1.874, 5.61], [4.172, 3.459, 9.837], [1.222, 7.476, 7.874], [6.362, 3.542, 5.55], [3.753, 7.246, 6.975], [2.174, 0.802, 6.764], [5.577, 6.671, 11.108], [5.979, 4.816, 6.48], [10.334, 9.829, 8.359], [5.356, 10.391, 7.649], [4.13, 4.898, 9.077], [1.809, 9.721, 6.736], [4.733, 4.252, 14.22], [4.647, 4.152, 12.611], [3.577, 0.885, 5.944], [9.298, 0.912, 10.365], [5.636, 5.347, 12.066], [9.817, 8.442, 12.134], [8.545, 7.534, 8.33], [8.548, 6.185, 22.391], [10.343, 5.172, 16.885], [3.296, 7.304, 22.687], [1.666, 5.636, 18.78], [3.559, 4.761, 20.01], [10.298, 2.052, 22.689], [3.853, 8.262, 18.058], [8.546, 8.711, 22.199], [1.581, 2.68, 15.453], [5.046, 4.72, 23.787], [5.038, 3.464, 22.204], [6.796, 8.677, 24.15], [3.296, 2.055, 22.689], [9.535, 8.198, 15.734], [6.798, 7.303, 22.682], [5.045, 9.969, 23.785], [3.299, 5.87, 24.217], [8.855, 10.431, 18.942], [11.288, 7.782, 17.34], [1.543, 8.71, 22.201], [8.551, 3.694, 20.086], [3.557, 6.337, 18.74], [5.162, 5.138, 15.884], [6.799, 5.868, 24.211], [1.544, 3.461, 22.206], [4.647, 10.478, 19.34], [5.172, 8.762, 20.18], [6.797, 2.053, 22.687], [10.297, 3.425, 24.159], [3.294, 8.677, 24.157], [6.796, 0.617, 24.214], [3.297, 0.619, 24.215], [5.046, 0.938, 22.395], [8.546, 3.461, 22.203], [5.377, 2.456, 18.395], [8.475, 8.703, 20.076], [10.209, 6.501, 18.608], [1.539, 3.855, 20.08], [4.908, 3.351, 20.2], [6.794, 7.525, 20.455], [6.764, 2.287, 20.611], [1.546, 9.966, 23.786], [8.547, 9.965, 23.784], [10.297, 0.616, 24.216], [5.566, 5.716, 18.099], [8.677, 7.917, 18.237], [10.099, 7.503, 20.422], [2.987, 10.169, 18.206], [6.862, 10.006, 20.356], [8.547, 0.936, 22.397], [6.905, 0.987, 19.026], [8.52, 4.99, 16.061], [10.296, 8.674, 24.153], [10.375, 1.356, 18.491], [3.197, 2.36, 20.55], [8.548, 4.719, 23.784], [10.143, 4.856, 19.965], [10.295, 5.868, 24.213], [7.314, 1.471, 14.937], [1.547, 4.717, 23.79], [6.646, 4.73, 19.983], [6.795, 3.428, 24.155], [1.217, 7.539, 15.041], [1.547, 0.934, 22.396], [1.548, 6.183, 22.397], [3.295, 3.428, 24.161], [10.298, 7.302, 22.684], [5.038, 8.713, 22.201], [3.626, 7.45, 20.479], [5.045, 6.187, 22.396], [10.306, 2.355, 20.478], [10.314, 6.955, 12.541], [9.955, 0.701, 16.593], [10.282, 5.974, 13.473], [6.896, 6.207, 15.577], [1.736, 4.208, 16.703], [10.106, 2.077, 12.671], [4.901, 0.452, 15.076], [8.008, 5.285, 18.192], [3.073, 4.312, 12.216], [2.935, 7.868, 15.955], [1.604, 9.842, 13.164], [10.844, 7.822, 16.017], [1.273, 10.593, 18.996], [9.214, 5.887, 14.345], [7.609, 2.698, 15.404], [3.518, 1.411, 17.306], [2.88, 9.299, 13.102], [7.966, 7.73, 14.486], [2.993, 0.985, 15.263], [7.193, 9.359, 15.333], [6.726, 5.335, 18.745], [2.59, 9.834, 16.283], [8.922, 3.146, 15.276], [10.494, 1.813, 14.568], [2.574, 6.817, 12.354], [1.442, 0.401, 14.021], [6.739, 10.784, 17.169], [8.433, 2.423, 18.571], [1.229, 2.98, 18.286], [8.697, 9.618, 16.94], [4.324, 2.481, 17.496]]}, "run_times": ["melt and quench of 2 cells with the learned potential PET-MAD, 64 runs (174 atoms): 3,039 to 5,379 s each on 4 vCPUs (AMD EPYC).", "r²SCAN relaxation, 127 runs (174 atoms): 98 to 826 s each on 16 vCPUs (AMD EPYC, Intel Xeon).", "HSE06 single point, 4 runs (174 atoms): 584 to 919 s each on 16 vCPUs (AMD EPYC, Intel Xeon)."]}